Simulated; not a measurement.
{"formula": "MgSiO3", "space_group": "Pbca", "property": "point defect", "of": {"defect": "Si on Mg's site", "site": ["Mg", "8c", 0.1359, 0.1241, 0.1543]}, "method": {"name": "DD-RSH-CAM supercell at one k-point, with the atoms held where r²SCAN left them after a search in PBEsol, and corrected for its size", "program": "VASP 6.6.1, with our DFT code for the band gap and the permittivities, and pydefect 0.10.1 for the correction", "known_error": "This sort of defect wasn't checked systematically, but donors' levels deeper than 0.1 eV were 0.4 eV from measured ones on average, and anion vacancies' 0.2 eV."}, "notes": ["Only the nearest neighbours are listed, so longer bonds may be left out.", "In our tests on nine oxides of Zn, Cd or main-group metals, DD-RSH-CAM's gap was always wider than the measured one, by 0.7 eV on average. So this gap may be too wide, and levels may lie nearer one edge or both than is given.", "The remaining notes are on the crystal's structure and ground state.", "The gap in r²SCAN is typically 20 to 30% too narrow, by our tests."], "caution": "Some of these results are doubtful; see the notes after them.", "values": {"host_band_gap_eV": 9.21, "stable_charges": [2, 0], "further_charges_may_be_stable": true, "transition_levels": [{"charges": "+2/0", "above_valence_band_eV": 6.43, "below_conduction_band_eV": 2.78}]}, "structure": {"cell": {"a": 5.174, "b": 18.238, "c": 8.811}, "sites": [["Mg", "8c", 0.1359, 0.1241, 0.1543], ["Mg", "8c", 0.143, 0.1232, 0.5128], ["Si", "8c", 0.0497, 0.7284, 0.6582], ["Si", "8c", 0.2004, 0.0265, 0.8373], ["O", "8c", 0.0327, 0.6833, 0.1596], ["O", "8c", 0.0412, 0.6889, 0.4973], ["O", "8c", 0.1062, 0.5525, 0.6939], ["O", "8c", 0.1674, 0.1969, 0.7213], ["O", "8c", 0.1882, 0.5674, 0.9827], ["O", "8c", 0.1987, 0.5623, 0.3402]], "relaxed_in": "r²SCAN", "starting_structure": "a measured one from the Crystallography Open Database"}, "ground_state": {"method": "r²SCAN", "program": "our DFT code", "energy_above_hull_meV_per_atom": 0, "magnetic_order": "none"}, "notes_on_the_results": {"notes": ["Charges from +2 to 0 were calculated, in a supercell of 160 atoms whose images lie 10.2 Å apart. There, at one mean-value k-point, away from Γ, VASP relaxed ten defect structures with PBEsol, and then, with r²SCAN, the best at each charge that the defect held. A relaxation stops, often at its first step in the second functional, once it is predicted to gain under 4 meV more in the first or 8 meV in the second, and that gain is counted. One that runs out of steps may have up to 50 meV left. The size correction (after Kumagai and Oba) uses a static permittivity of 6.5 to 7.3 by axis. Of two sites it is on the one that is lowest at a charge of +2, by 0.97 eV in PBEsol. Its other charges were started only there, and on another site its levels may differ.", "VASP then ran DD-RSH-CAM on three of the defect's structures and on the perfect cell, with the atoms held. Those are the states that were stable in r²SCAN or might become so, and the hybrid hasn't tested any other charge. The valence-band top is the perfect cell's highest level, moved by r²SCAN's step from its k-point to the true top, and the gap of 9.2 eV is DD-RSH-CAM's by our DFT code. DD-RSH-CAM's share of exact exchange falls from 100% at short range to 37% at long range, which is the inverse of the crystal's electronic permittivity, and is half way between at 0.3 Å.", "As the Fermi level rises through the gap, the defect's charge goes from +2 to 0. (+2/0) lies 6.43 eV above the valence-band top and 2.78 eV below the conduction-band bottom. It takes more than one electron at once (negative U), and there the charge +1 lies 0.15 eV higher. No negative state was found to be stable in the gap.", "Counting from the valence-band top, the study from r²SCAN's energies, in HSE06's gap of 6.8 eV, has (+2/0) at 4.89 eV. That puts (+2/0) 1.88 eV below HSE06's conduction-band bottom.", "At a charge of +2, it has 6 O at 1.79 to 1.92 Å, where Mg had 6 O at 2.01 to 2.16 Å. At a charge of 0, it has 3 O at 1.80 to 1.87 Å, where Mg had 6 O at 2.01 to 2.16 Å (of which 3 O are now 2.55 to 2.82 Å away), and lies 0.4 Å off the site.", "At a charge of +1, DD-RSH-CAM leaves a force of 0.8 eV/Å, net of any in the perfect cell, on an atom of a localised state that misses being stable by 0.15 eV, so that state might gain up to some tenths of an eV by relaxing.", "No run was made at a negative charge, since the search stops where PBEsol shows no level of the defect's own for more electrons, so such a state isn't ruled out.", "Another form of this crystal is 1 meV per atom lower, so this one may be unstable to a distortion that this supercell can't hold."]}, "run_times": {"this_property": ["Our DFT code, r²SCAN DFPT permittivity and Born charges with their ground state (80 atoms, 12 k-points, further k-points of its own for the field's response): 81 s on 16 vCPUs (AMD EPYC).", "Our DFT code, RPA@r²SCAN dielectric matrix at one q-point with its ground state (80 atoms, 2 k-points, 3,469 empty bands, 100 eV screening cutoff): 6.7 min on 16 vCPUs (AMD EPYC).", "Our DFT code, DD-RSH-CAM single point (80 atoms, 8 k-points): 3.1 min on 32 vCPUs (AMD EPYC).", "Our DFT code, r²SCAN single point (80 atoms, 12 k-points): 13 s on 16 vCPUs (AMD EPYC).", "Our DFT code, HSE06 single point (80 atoms, 8 k-points): 2.8 min on 32 vCPUs (AMD EPYC).", "Our DFT code, r²SCAN single point with band energies (80 atoms, 24 k-points, bands at 4 k-points): 19 s on 16 vCPUs (AMD EPYC).", "Our DFT code, r²SCAN DFPT Γ-point phonons, permittivity and Born charges with their ground state (80 atoms, 12 k-points, further k-points of its own for the field's response): 6.1 min on 16 vCPUs (AMD EPYC).", "pydefect, finite-size charge corrections, 9 runs: 2 to 4 s each on 4 vCPUs, summing to 23 s.", "Its runs, timed or not, include those on the perfect crystal, and the semilocal search for the defect's structures."]}}